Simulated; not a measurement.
{"subject": "Diffusion of As along the coincidence interface of Ir(111) with O-terminated α-quartz SiO2(0001)", "series": ["Solutes and the host's own atoms diffusing along the coincidence interface of Ir(111) with O-terminated α-quartz SiO2(0001), in which the moving element changes", "Diffusion of As along interfaces of Ir (fcc), in which the liner or cap changes"], "method": "Plane-wave PAW r²SCAN in our DFT code, at a cutoff of 570 eV, with no spin–orbit coupling, zero-point energy, tunnelling or entropy. The periodic cell has 146 sites and one defect, 9.8 Å from its images. Its size is fixed, as are the atoms at its second interface, 12.7 Å away through the Ir and 11.2 Å on the other side. The perfect crystal's cell has 108 sites, and meshes that are about as dense. A learned potential proposed the defect's forms and the hops between them, some of several atoms at once, from 4.5 Å into the Ir, where heights are negative, to 1.0 Å beyond the interface. The guest wasn't tried on the sites of the SiO2 or inside that, where it may lie lower. An optimiser of ours then relaxed on r²SCAN's forces the forms that might be lowest, and the forms and saddles of the lowest routes, aiming at 0.03 eV/Å, on 6 k-points and with a Gaussian smearing of 0.25 eV. Those runs had no spin. It passed by those of the host's hops that the potential, corrected by the case's DFT results, put about 0.3 eV or more under their route's top. For some lesser hop it found only a path that stays under the route's top, and no saddle. Hops in which atoms pass from site to site in a ring round the cell were left out. Each relaxed hop was traced from end to end, in steps that move no atom by more than about 1 Å, so a short one may have no points but its ends and its top. No frequencies were calculated. Each energy is a single point on 31 k-points, with a search for lower electronic states, extrapolated from a smearing of 0.15 eV. There the program solves a few k-points and interpolates to the rest, and the search's trials take a coarser mesh. The other methods are such single points on r²SCAN's deciding structures, on 31 k-points, scaled to their own volume of Ir: PBEsol (510 eV, lengths × 0.9959) and RPBE (510 eV, lengths × 1.011). Lengths, charges and moments are r²SCAN's. A route is a chain of hops that carries As on without end, at least partly along the named direction, and its migration barrier is its highest point over that defect's lowest form. A guest and its vacancy or extra atom travel together, within about half the cell's width, so routes on which they part are left out. Each activation energy counts from the lowest state in its own cell, so where the interface binds the mover it can have a higher one than the crystal and still carry more. An activation energy adds the cost of forming that defect from the lowest state of As in the same cell, with the host's atoms taken from or given to the perfect crystal.", "known_errors": "In random cases without a gap, a second search, twice as hard and on another potential, changed the easiest direction's value by 0.03 eV on average (2% of the mean value), and by over 0.1 eV in 4 of 32, and the other direction's by 0.02 eV on average (1% of the mean value), and by over 0.1 eV in 3 of 32. In tests, mostly of metals' grain boundaries, a new search in a cell of about twice the area changed the easiest direction's value by 0.15 eV on average (8% of the mean value), and by over 0.1 eV in 7 of 12, and the other direction's by 0.13 eV on average (6% of the mean value), and by over 0.1 eV in 3 of 11. One ordered boundary or interface at 0 K isn't a real one, which is more disordered and has many routes.", "lab_check": "This sort missed its lab check, of activation energies along wires' interfaces. Differences between liners or caps were off by 0.39 eV, or 128% of their measured size. Real liners and caps are often amorphous, and ours are crystals.", "clean_interface": {"method": "r²SCAN", "surface_cells_of_wire_and_partner": [13, 4], "angle_between_their_shortest_lattice_vectors_deg": 13.9, "wire_strain_percent": 0, "partner_principal_strains_percent": [-0.4, -0.4], "wire_thickness_A": 12.7, "partner_thickness_A": 11.1, "wire_atoms_in_a_full_layer": 13, "wire_atoms_added_at_the_interface": 0, "wires_outer_layers": [{"atoms": 13, "spacing_from_the_partners_first_layer_A": 1.86}], "pairs_across_the_interface": {"Ir-O": {"shortest_A": 1.94, "within_2.48_A": {"pairs_per_nm2": 14.4, "mean_A": 2.1}}, "Ir-Si": {"shortest_A": 3.01, "within_3.02_A": {"pairs_per_nm2": 1.2, "mean_A": 3.01}}}, "work_of_parting_one_layer_within_the_wire_J_m2": 5.17, "partner": "Every layer of it has distorted, by 0.25 to 0.74 Å.", "found_by": "learned potentials' searches over translations and the number of the wire's atoms, with the lowest forms relaxed in r²SCAN. The orientation and termination were chosen, and the interface was kept sharp."}, "doubts": ["Some of these results are doubtful; see the notes after them."], "in_the_perfect_crystal": [{"defect": "As on a site", "searched": {"PET-MAD": {"starts": 5, "forms": 1}, "r²SCAN": {"forms": 1}}, "forms": [{"form": "A", "As": {"neighbours_A": {"Ir": [2.73, 2.73, 2.73, 2.73, 2.73, 2.73, 2.73, 2.74, 2.74, 2.74, 2.74, 2.74]}, "next_atom_beyond_those_A": 3.83, "Voronoi_volume_A3": 14.5, "from_the_nearest_Ir_site_A": 0.01, "Bader_charge_e": 0.35}, "over_the_lowest_form_eV": {"r²SCAN": 0.0}}], "lowest_form_over_the_lowest_state_of_As_here_eV": {"r²SCAN": 0.0, "PBEsol": 0.0, "RPBE": 0.0}}, {"defect": "As in place of Ir, with one Ir vacancy", "searched": {"PET-MAD": {"starts": 20, "forms": 4, "paths": 8}, "r²SCAN": {"forms": 1, "paths": 2}}, "forms": [{"form": "A", "As": {"neighbours_A": {"Ir": [2.5, 2.5, 2.5, 2.5]}, "next_atom_beyond_those_A": 2.78, "Voronoi_volume_A3": 16.5, "from_the_nearest_Ir_site_A": 0.54, "Bader_charge_e": 0.37}, "emptiest_Ir_site_before_it_was_emptied": {"neighbours_A": {"Ir": [2.72, 2.72, 2.72, 2.72, 2.72, 2.72, 2.72, 2.72, 2.72, 2.72, 2.72, 2.72]}, "next_atom_beyond_those_A": 3.84, "Voronoi_volume_A3": 14.2}, "nearest_atom_to_that_site_now_A": 2.18, "As_to_that_A": 2.18, "over_the_lowest_form_eV": {"r²SCAN": 0.0}}], "lowest_form_over_the_lowest_state_of_As_here_eV": {"r²SCAN": 1.03, "PBEsol": 1.32, "RPBE": 1.02}, "main_hops": [{"hop": 1, "between_forms": ["A", "A"], "atoms_that_move_A": [["As", 1.64]], "As_at_the_top": {"neighbours_A": {"Ir": [2.39, 2.39, 2.39, 2.39]}, "next_atom_beyond_those_A": 2.93, "Voronoi_volume_A3": 17.3, "Bader_charge_e": 0.47}, "top_over_its_two_ends_eV": {"r²SCAN": [0.01, 0.01]}, "top_over_the_lowest_form_eV": {"r²SCAN": 0.01}}, {"hop": 2, "between_forms": ["A", "A"], "atoms_that_move_A": [["Ir", 2.71]], "Ir_at_the_top": {"neighbours_A": {"As": [2.32], "Ir": [2.51, 2.52, 2.7, 2.71, 2.72]}, "next_atom_beyond_those_A": 3.32, "Voronoi_volume_A3": 17.9, "Bader_charge_e": -0.0}, "top_over_its_two_ends_eV": {"r²SCAN": [1.95, 1.95]}, "top_over_the_lowest_form_eV": {"r²SCAN": 1.95}}], "lowest_route_in_any_direction": {"hops_in_a_repeat": 4, "repeat_A": 2.72, "highest_hop": 2, "migration_barrier_eV": {"r²SCAN": 1.95, "PBEsol": 2.11, "RPBE": 1.87}}}, {"defect": "As as an interstitial, or on a site beside an interstitial Ir atom", "not_calculated": "The learned potential put this defect's forms, and any routes that it found, over 1 eV above another's."}], "at_the_interface": [{"defect": "As on a site", "searched": {"PET-MAD": {"starts": 42, "forms": 27}, "r²SCAN": {"forms": 6}}, "forms": [{"form": "A", "As": {"height_A": -0.99, "neighbours_A": {"Ir": [2.58, 2.59, 2.61, 2.63, 2.75, 2.77, 2.83, 2.86, 2.95], "O": [3.11]}, "next_atom_beyond_those_A": 3.36, "Voronoi_volume_A3": 16.8, "from_the_nearest_Ir_site_A": 0.14, "Bader_charge_e": 0.28}, "over_the_lowest_form_eV": {"r²SCAN": 0.0}}, {"form": "B", "As": {"height_A": -0.97, "neighbours_A": {"Ir": [2.53, 2.65, 2.66, 2.72, 2.73, 2.73, 2.78, 2.79, 2.96], "O": [3.11]}, "next_atom_beyond_those_A": 3.37, "Voronoi_volume_A3": 16.7, "from_the_nearest_Ir_site_A": 0.12, "Bader_charge_e": 0.29}, "over_the_lowest_form_eV": {"r²SCAN": 0.13}}], "lowest_form_over_the_lowest_state_of_As_here_eV": {"r²SCAN": 0.2, "PBEsol": 0.16, "RPBE": 0.33}}, {"defect": "As in place of Ir, with one Ir vacancy", "searched": {"PET-MAD": {"starts": 292, "forms": 303, "paths": 336}, "r²SCAN": {"forms": 26, "paths": 12, "further_tops_looked_at": 7}}, "forms": [{"form": "A", "As": {"height_A": -1.04, "neighbours_A": {"Ir": [2.53, 2.58, 2.65, 2.69, 2.73, 2.81, 2.89, 2.89], "O": [3.08]}, "next_atom_beyond_those_A": 3.42, "Voronoi_volume_A3": 18.1, "from_the_nearest_Ir_site_A": 0.1, "Bader_charge_e": 0.26}, "emptiest_Ir_site_before_it_was_emptied": {"height_A": -1.0, "neighbours_A": {"O": [2.06]}, "next_atom_beyond_those_A": 2.62, "Voronoi_volume_A3": 13.9}, "nearest_atom_to_that_site_now_A": 2.04, "As_to_that_A": 2.6, "over_the_lowest_form_eV": {"r²SCAN": 0.0}}, {"form": "B", "As": {"height_A": -0.04, "neighbours_A": {"O": [1.75, 1.96]}, "next_atom_beyond_those_A": 2.44, "Voronoi_volume_A3": 15.7, "from_the_nearest_Ir_site_A": 0.87, "Bader_charge_e": 1.23}, "emptiest_Ir_site_before_it_was_emptied": {"height_A": -0.95, "neighbours_A": {"O": [2.15]}, "next_atom_beyond_those_A": 2.64, "Voronoi_volume_A3": 14.3}, "nearest_atom_to_that_site_now_A": 2.26, "As_to_that_A": 2.26, "over_the_lowest_form_eV": {"r²SCAN": 0.76}}, {"form": "C", "As": {"height_A": -0.22, "neighbours_A": {"O": [1.78]}, "next_atom_beyond_those_A": 2.47, "Voronoi_volume_A3": 16.4, "from_the_nearest_Ir_site_A": 0.69, "Bader_charge_e": 0.85}, "emptiest_Ir_site_before_it_was_emptied": {"height_A": -0.98, "neighbours_A": {"Ir": [2.61, 2.65, 2.67, 2.69, 2.69, 2.69, 2.71, 2.71, 2.78]}, "next_atom_beyond_those_A": 3.09, "Voronoi_volume_A3": 16.2}, "nearest_atom_to_that_site_now_A": 2.56, "As_to_that_A": 3.03, "host_atoms_well_off_their_sites": 1, "over_the_lowest_form_eV": {"r²SCAN": 0.84}}, {"form": "D", "As": {"height_A": -0.89, "neighbours_A": {"O": [1.88]}, "next_atom_beyond_those_A": 2.63, "Voronoi_volume_A3": 14.5, "from_the_nearest_Ir_site_A": 0.09, "Bader_charge_e": 0.67}, "emptiest_Ir_site_before_it_was_emptied": {"height_A": -0.96, "neighbours_A": {"O": [2.18]}, "next_atom_beyond_those_A": 2.65, "Voronoi_volume_A3": 14.3}, "nearest_atom_to_that_site_now_A": 2.46, "As_to_that_A": 2.79, "over_the_lowest_form_eV": {"r²SCAN": 1.41}}, {"form": "E", "As": {"height_A": -0.51, "neighbours_A": {"O": [1.8]}, "next_atom_beyond_those_A": 2.52, "Voronoi_volume_A3": 15.1, "from_the_nearest_Ir_site_A": 0.55, "Bader_charge_e": 0.77}, "emptiest_Ir_site_before_it_was_emptied": {"height_A": -0.67, "neighbours_A": {"O": [2.12, 2.17]}, "next_atom_beyond_those_A": 2.66, "Voronoi_volume_A3": 13.6}, "nearest_atom_to_that_site_now_A": 2.21, "As_to_that_A": 3.07, "over_the_lowest_form_eV": {"r²SCAN": 1.72}}], "lowest_form_over_the_lowest_state_of_As_here_eV": {"r²SCAN": 0.0, "PBEsol": 0.0, "RPBE": 0.0}, "main_hops": [{"hop": 1, "between_forms": ["C", "B"], "atoms_that_move_A": [["Ir", 2.63], ["As", 1.13], ["O", 0.93], ["O", 0.86]], "As_at_the_top": {"height_A": -0.17, "neighbours_A": {"O": [1.77]}, "next_atom_beyond_those_A": 2.41, "Voronoi_volume_A3": 14.2, "Bader_charge_e": 0.87}, "top_over_its_two_ends_eV": {"r²SCAN": [1.31, 1.39]}, "top_over_the_lowest_form_eV": {"r²SCAN": 2.15}}, {"hop": 2, "between_forms": ["one that isn't listed", "one that isn't listed"], "atoms_that_move_A": [["Ir", 2.53]], "Ir_at_the_top": {"height_A": -0.99, "neighbours_A": {"O": [1.91]}, "next_atom_beyond_those_A": 2.43, "Voronoi_volume_A3": 16.7, "Bader_charge_e": 0.43, "moment_muB": 0.32}, "top_over_the_lowest_form_eV": {"r²SCAN": 2.65}}, {"hop": 3, "between_forms": ["D", "E"], "atoms_that_move_A": [["Ir", 2.34], ["O", 0.81]], "Ir_at_the_top": {"height_A": -0.86, "neighbours_A": {"O": [1.97]}, "next_atom_beyond_those_A": 2.44, "Voronoi_volume_A3": 18.0, "Bader_charge_e": 0.39, "moment_muB": 0.51}, "top_over_its_two_ends_eV": {"r²SCAN": [1.31, 1.0]}, "top_over_the_lowest_form_eV": {"r²SCAN": 2.72}}], "lowest_route_along_[-101]": {"hops_in_a_repeat": 18, "repeat_A": {"[-101]": 6.8, "[1-21]": 7.06}, "highest_hop": 3, "migration_barrier_eV": {"r²SCAN": 2.72, "PBEsol": 2.95, "RPBE": 2.37}}, "lowest_route_along_[1-21]": {"hops_in_a_repeat": 18, "repeat_A": {"[-101]": 6.8, "[1-21]": 7.06}, "highest_hop": 3, "migration_barrier_eV": {"r²SCAN": 2.72, "PBEsol": 2.95, "RPBE": 2.37}}}, {"defect": "As as an interstitial, or on a site beside an interstitial Ir atom", "searched": {"PET-MAD": {"starts": 316, "forms": 138, "paths": 214}, "r²SCAN": {"forms": 9, "paths": 6, "further_tops_looked_at": 12}}, "forms": [{"form": "A", "As": {"height_A": 1.31, "neighbours_A": {"O": [1.86, 1.89]}, "next_atom_beyond_those_A": 2.36, "Voronoi_volume_A3": 14.5, "from_the_nearest_Ir_site_A": 2.34, "Bader_charge_e": 1.29}, "host_atoms_well_off_their_sites": 2, "over_the_lowest_form_eV": {"r²SCAN": 0.0}}, {"form": "B", "As": {"height_A": 0.92, "neighbours_A": {"O": [1.73, 2.05, 2.07]}, "next_atom_beyond_those_A": 2.32, "Voronoi_volume_A3": 11.3, "from_the_nearest_Ir_site_A": 2.14, "Bader_charge_e": 1.42}, "host_atoms_well_off_their_sites": 3, "over_the_lowest_form_eV": {"r²SCAN": 0.76}}, {"form": "C", "As": {"height_A": 1.25, "neighbours_A": {"O": [1.83, 1.94]}, "next_atom_beyond_those_A": 2.39, "Voronoi_volume_A3": 12.8, "from_the_nearest_Ir_site_A": 2.51, "Bader_charge_e": 1.29}, "host_atoms_well_off_their_sites": 3, "over_the_lowest_form_eV": {"r²SCAN": 1.02}}], "lowest_form_over_the_lowest_state_of_As_here_eV": {"r²SCAN": 0.09, "PBEsol": 0.2, "RPBE": 0.55}, "main_hops": [{"hop": 1, "between_forms": ["one that isn't listed", "one that isn't listed"], "atoms_that_move_A": [["As", 2.04], ["O", 0.95]], "As_at_the_top": {"height_A": 0.78, "neighbours_A": {"O": [1.73]}, "next_atom_beyond_those_A": 2.27, "Voronoi_volume_A3": 14.1, "Bader_charge_e": 1.02}, "top_over_the_lowest_form_eV": {"r²SCAN": 1.95}}, {"hop": 2, "between_forms": ["C", "B"], "atoms_that_move_A": [["As", 2.9], ["O", 1.25], ["O", 1.15], ["O", 1.12], ["O", 1.09], ["O", 1.05], ["O", 1.01]], "As_at_the_top": {"height_A": 0.83, "neighbours_A": {"O": [1.72, 1.72]}, "next_atom_beyond_those_A": 2.33, "Voronoi_volume_A3": 12.8, "Bader_charge_e": 1.47}, "top_over_its_two_ends_eV": {"r²SCAN": [0.93, 1.19]}, "top_over_the_lowest_form_eV": {"r²SCAN": 1.96}}], "lowest_route_along_[-101]": {"highest_hop": 2, "migration_barrier_eV": {"r²SCAN": 1.96, "PBEsol": 2.08, "RPBE": 1.81}}, "lowest_route_along_[1-21]": {"highest_hop": 2, "migration_barrier_eV": {"r²SCAN": 1.96, "PBEsol": 2.08, "RPBE": 1.81}}}], "result": {"in the perfect crystal": {"carried_in_r²SCAN_by": "As in place of Ir, with one Ir vacancy", "activation_energy_eV": {"r²SCAN": 2.98, "PBEsol": 3.43, "RPBE": 2.88}}, "along [-101]": {"carried_in_r²SCAN_by": "As as an interstitial, or on a site beside an interstitial Ir atom", "activation_energy_eV": {"r²SCAN": 2.05, "PBEsol": 2.28, "RPBE": 2.35}}, "along [1-21]": {"carried_in_r²SCAN_by": "As as an interstitial, or on a site beside an interstitial Ir atom", "activation_energy_eV": {"r²SCAN": 2.05, "PBEsol": 2.28, "RPBE": 2.35}}, "segregation_energy_eV_negative_if_bound": {"r²SCAN": -2.57, "PBEsol": -2.46, "RPBE": -2.52}, "easiest_top_over_the_lowest_state_in_the_perfect_crystal_eV": {"r²SCAN": -0.52, "PBEsol": -0.18, "RPBE": -0.16}, "easiest_direction_less_the_perfect_crystal_eV": {"r²SCAN": -0.93, "PBEsol": -1.15, "RPBE": -0.53}, "agreement": "The methods agree on the sign. In r²SCAN, PBEsol and RPBE the activation energy is lower along the interface. They span 0.62 eV, or 54% of the largest.", "with_the_segregation_energy_counted": {"about": "That difference plus the segregation energy is the change in the activation energy of the flux of As, while it's dilute and in equilibrium with the perfect crystal. A strongly bound one soon fills its sites, and then gains less.", "easiest_direction_less_the_perfect_crystal_eV": {"r²SCAN": -3.5, "PBEsol": -3.61, "RPBE": -3.05}, "agreement": "The methods agree on the sign. In r²SCAN, PBEsol and RPBE that flux has a lower activation energy along the interface. They span 0.56 eV, or 16% of the largest."}, "second_code": "On the same structures and the relaxations' k-points, r²SCAN gives the easiest route a migration barrier of 1.97 eV in our DFT code and 1.97 eV in VASP, 0% apart.", "log10_rates": {"about": "The common logarithm of (kT/h) exp(−E/kT), per second, with that activation energy as E. The prefactor is assumed, and entropies and correlation are left out, so it may be off by a few powers of ten.", "at_100_C": {"easiest direction": {"r²SCAN": -14.8, "PBEsol": -17.9, "RPBE": -18.8, "spread": 4.0}, "perfect crystal": {"r²SCAN": -27.4, "PBEsol": -33.4, "RPBE": -26.0, "spread": 7.4}}, "at_400_C": {"easiest direction": {"r²SCAN": -2.2, "PBEsol": -3.9, "RPBE": -4.4, "spread": 2.2}, "perfect crystal": {"r²SCAN": -9.2, "PBEsol": -12.5, "RPBE": -8.4, "spread": 4.1}}}}, "structures": {"of": "As as an interstitial, or on a site beside an interstitial Ir atom, at the interface, relaxed in r²SCAN", "cell_A": [[9.5154, 2.3545, 0.0], [-6.7967, 7.0634, 0.0], [0.8996, 0.0481, 23.8872]], "interface_at_z_A": 11.94, "symbols": "Si Si Si Si O O O O O O O O Ir Ir Ir Ir Ir Ir Ir Ir Ir Ir Ir Ir Ir O O O O O O O O Si Si Si Si O O O O O O O O Si Si Si Si O O O O O O O O Si Si Si Si O O O O O O O O Si Si Si Si O O O O O O O O Ir Ir Ir Ir Ir Ir Ir Ir Ir Ir Ir Ir Ir Ir Ir Ir Ir Ir Ir Ir Ir Ir Ir Ir Ir Ir Ir Ir Ir Ir Ir Ir Ir Ir Ir Ir Ir Ir Ir Ir Ir Ir Ir Ir Ir Ir Ir Ir Ir Ir Ir Ir Ir Ir Ir Ir Ir Ir Ir Ir Ir Ir Ir Ir Ir As", "lowest_form_A": [[6.92, 3.02, 21.11], [3.66, 5.94, 20.97], [1.98, 1.24, 21.06], [-1.11, 5.53, 21.12], [6.95, 1.86, 22.28], [3.87, 4.54, 21.79], [-5.1, 6.9, 21.82], [-1.07, 4.18, 21.99], [-1.36, 6.79, 22.16], [1.69, 2.42, 22.22], [2.85, 6.95, 21.95], [6.92, 4.42, 21.89], [-5.23, 6.78, 23.82], [-0.68, 2.0, 0.01], [-2.09, 4.31, 0.05], [-2.53, 6.75, 23.87], [1.99, 2.03, 0.01], [0.62, 4.4, 0.06], [-0.79, 6.67, 0.04], [4.71, 2.02, 0.02], [4.2, 4.46, 23.78], [2.86, 6.81, 23.87], [7.37, 2.01, 0.01], [6.94, 4.45, 23.86], [4.71, 6.74, 0.04], [-2.19, 7.6, 13.02], [1.85, 5.08, 12.91], [1.21, 0.38, 13.12], [6.8, 5.34, 13.12], [0.66, 7.44, 13.09], [3.36, 2.86, 12.99], [5.4, 7.6, 13.04], [0.1, 2.75, 12.92], [0.96, 6.04, 13.86], [4.36, 1.91, 13.85], [5.92, 6.33, 14.02], [0.18, 1.49, 13.89], [5.74, 2.71, 14.21], [1.91, 6.27, 15.17], [0.99, 1.99, 15.18], [-2.85, 4.79, 15.18], [-0.39, 5.3, 14.35], [3.64, 1.52, 15.25], [4.53, 5.71, 14.61], [8.37, 3.04, 14.38], [6.97, 2.92, 15.24], [3.35, 5.78, 15.74], [2.22, 1.33, 15.98], [-1.34, 5.16, 15.64], [6.95, 1.69, 16.3], [3.18, 4.32, 16.39], [-4.89, 6.83, 16.19], [-0.96, 3.91, 16.59], [-1.3, 6.53, 16.49], [2.18, 2.1, 17.39], [3.74, 6.83, 16.88], [6.82, 4.3, 16.12], [-0.54, 7.69, 17.32], [2.55, 3.63, 17.72], [4.12, 8.28, 17.43], [7.58, 5.17, 17.27], [-1.69, 8.35, 18.25], [1.28, 4.48, 18.27], [2.87, 8.98, 18.17], [6.5, 5.84, 18.27], [0.65, 7.04, 18.2], [3.69, 3.49, 18.84], [-4.22, 5.81, 18.51], [-0.98, 1.88, 18.13], [1.24, 5.86, 19.13], [4.43, 2.18, 19.42], [-3.46, 4.65, 19.32], [9.23, 3.16, 19.09], [5.62, 2.82, 20.26], [2.77, 6.05, 19.61], [0.95, 1.5, 19.86], [-2.18, 5.41, 19.94], [0.33, 5.75, 20.45], [3.46, 1.35, 20.42], [5.15, 6.42, 20.51], [8.19, 2.67, 20.2], [-4.84, 5.97, 2.14], [0.6, 1.24, 2.19], [-0.76, 3.59, 2.2], [-2.13, 5.93, 2.2], [3.32, 1.26, 2.14], [1.98, 3.61, 2.18], [0.6, 5.97, 2.13], [-0.77, 8.31, 2.23], [4.67, 3.62, 2.12], [3.3, 5.96, 2.15], [1.97, 8.32, 2.12], [7.4, 3.61, 2.12], [6.02, 5.94, 2.17], [-3.52, 5.18, 4.38], [-4.88, 7.52, 4.37], [0.57, 2.81, 4.4], [-0.8, 5.16, 4.38], [-2.15, 7.52, 4.41], [3.28, 2.81, 4.38], [1.93, 5.17, 4.38], [0.57, 7.52, 4.37], [6.0, 2.81, 4.39], [4.64, 5.16, 4.38], [3.28, 7.51, 4.39], [8.72, 2.81, 4.36], [-2.16, 2.81, 4.36], [-2.19, 4.38, 6.61], [-3.53, 6.74, 6.62], [1.9, 2.03, 6.62], [0.54, 4.39, 6.61], [-0.82, 6.75, 6.61], [4.61, 2.04, 6.62], [3.26, 4.37, 6.59], [1.89, 6.74, 6.61], [7.32, 2.04, 6.58], [5.97, 4.38, 6.6], [4.62, 6.74, 6.6], [-6.26, 6.74, 6.59], [-0.83, 2.03, 6.62], [-0.87, 3.6, 8.84], [-2.22, 5.97, 8.85], [3.22, 1.25, 8.89], [1.86, 3.59, 8.87], [0.51, 5.96, 8.83], [-0.86, 8.29, 8.87], [4.56, 3.59, 8.81], [3.2, 5.94, 8.8], [1.84, 8.32, 8.78], [7.29, 3.62, 8.8], [5.94, 5.98, 8.81], [-4.94, 5.98, 8.78], [0.51, 1.26, 8.8], [0.42, 2.81, 10.98], [-0.9, 5.18, 10.95], [-2.2, 7.54, 11.06], [3.25, 2.83, 11.02], [1.86, 5.18, 10.98], [0.51, 7.53, 11.08], [5.96, 2.85, 10.95], [4.57, 5.18, 10.92], [3.2, 7.56, 10.96], [8.59, 2.82, 10.91], [-2.3, 2.85, 11.09], [-3.62, 5.19, 10.98], [1.8, 0.5, 10.99], [3.57, 7.98, 13.25]], "top_of_the_easiest_route_A": [[6.92, 3.02, 21.11], [3.66, 5.94, 20.97], [1.98, 1.24, 21.06], [-1.11, 5.53, 21.12], [6.95, 1.86, 22.28], [3.87, 4.54, 21.79], [-5.1, 6.9, 21.82], [-1.07, 4.18, 21.99], [-1.36, 6.79, 22.16], [1.69, 2.42, 22.22], [2.85, 6.95, 21.95], [6.92, 4.42, 21.89], [-5.23, 6.78, 23.82], [-0.68, 2.0, 0.01], [-2.09, 4.31, 0.05], [-2.53, 6.75, 23.87], [1.99, 2.03, 0.01], [0.62, 4.4, 0.06], [-0.79, 6.67, 0.04], [4.71, 2.02, 0.02], [4.2, 4.46, 23.78], [2.86, 6.81, 23.87], [7.37, 2.01, 0.01], [6.94, 4.45, 23.86], [4.71, 6.74, 0.04], [-1.93, 7.85, 13.88], [1.48, 4.86, 12.85], [-0.45, 0.05, 12.88], [6.15, 5.26, 12.89], [0.36, 7.0, 14.08], [3.43, 2.92, 13.0], [5.47, 7.77, 12.95], [-0.57, 2.68, 12.79], [1.33, 5.69, 14.19], [4.3, 2.29, 14.18], [6.09, 6.61, 13.89], [-0.37, 1.37, 13.8], [5.54, 3.21, 14.61], [2.74, 6.28, 14.67], [1.06, 1.59, 14.5], [-1.98, 4.79, 14.43], [0.55, 4.78, 15.28], [3.46, 1.96, 15.49], [5.23, 6.18, 15.21], [8.06, 3.56, 14.99], [6.71, 3.08, 15.72], [3.76, 6.03, 15.88], [1.97, 1.49, 15.82], [-1.0, 4.92, 15.73], [6.74, 1.59, 16.32], [3.35, 4.61, 16.54], [-4.81, 7.03, 16.36], [-1.31, 3.66, 16.65], [-1.22, 6.29, 16.57], [1.57, 2.52, 16.98], [3.53, 7.17, 17.0], [6.44, 4.07, 16.96], [-0.62, 7.57, 17.37], [2.44, 3.75, 17.59], [3.96, 8.61, 17.56], [7.25, 5.26, 17.68], [-1.8, 8.15, 18.31], [1.24, 4.62, 18.22], [2.66, 9.48, 17.99], [6.15, 6.24, 18.28], [0.66, 7.16, 18.29], [3.49, 3.23, 18.7], [-4.58, 6.11, 18.84], [-1.3, 2.32, 18.82], [1.25, 5.93, 19.15], [4.41, 2.12, 19.41], [-3.64, 4.94, 19.47], [9.13, 3.42, 19.22], [5.66, 2.84, 20.14], [2.81, 6.04, 19.6], [0.99, 1.59, 19.85], [-2.25, 5.55, 19.98], [0.33, 5.74, 20.45], [3.5, 1.36, 20.52], [5.14, 6.54, 20.68], [8.27, 2.63, 20.32], [-4.81, 5.96, 2.13], [0.64, 1.23, 2.18], [-0.73, 3.58, 2.19], [-2.1, 5.92, 2.21], [3.34, 1.25, 2.13], [2.0, 3.6, 2.17], [0.63, 5.97, 2.13], [-0.74, 8.3, 2.23], [4.68, 3.61, 2.11], [3.33, 5.95, 2.14], [2.0, 8.32, 2.11], [7.43, 3.6, 2.11], [6.05, 5.93, 2.17], [-3.45, 5.16, 4.38], [-4.82, 7.5, 4.36], [0.63, 2.79, 4.38], [-0.74, 5.14, 4.37], [-2.09, 7.51, 4.39], [3.34, 2.8, 4.36], [1.99, 5.15, 4.37], [0.63, 7.51, 4.37], [6.06, 2.8, 4.38], [4.7, 5.14, 4.38], [3.35, 7.49, 4.38], [8.78, 2.8, 4.35], [-2.1, 2.79, 4.36], [-2.1, 4.34, 6.62], [-3.45, 6.71, 6.59], [1.98, 2.02, 6.58], [0.63, 4.36, 6.58], [-0.72, 6.72, 6.58], [4.69, 2.02, 6.6], [3.35, 4.37, 6.61], [2.0, 6.7, 6.59], [7.43, 2.02, 6.6], [6.06, 4.37, 6.59], [4.71, 6.72, 6.6], [-6.16, 6.72, 6.56], [-0.73, 2.01, 6.6], [-0.75, 3.56, 8.82], [-2.09, 5.91, 8.79], [3.33, 1.25, 8.77], [1.98, 3.56, 8.86], [0.64, 5.91, 8.77], [-0.74, 8.29, 8.74], [4.7, 3.56, 8.83], [3.36, 5.89, 8.86], [2.0, 8.29, 8.74], [7.42, 3.58, 8.82], [6.09, 5.92, 8.85], [-4.81, 5.92, 8.76], [0.61, 1.23, 8.79], [0.58, 2.77, 10.98], [-0.75, 5.18, 10.94], [-2.16, 7.47, 10.89], [3.35, 2.78, 11.03], [1.99, 5.15, 10.98], [0.68, 7.5, 10.86], [6.06, 2.74, 10.95], [4.76, 5.14, 11.01], [3.34, 7.5, 10.92], [8.8, 2.72, 10.93], [-2.1, 2.84, 11.26], [-3.51, 5.22, 10.99], [1.98, 0.44, 10.91], [-0.66, 7.48, 12.78]]}, "notes_on_the_results": {"doubts": ["For As as an interstitial, or on a site beside an interstitial Ir atom, at the interface: the host can rebuild around it into a structure that is 0.06 eV lower in r²SCAN, at the relaxations' settings. That was set aside, so its forms here are only metastable, and a route through rebuilt ones might have a lower top.", "For As as an interstitial, or on a site beside an interstitial Ir atom, at the interface: its highest hop along [-101] moves 7 atoms at once, by 9.6 Å in all, in a cell only 9.8 Å wide, so its barrier may depend on that width.", "For As as an interstitial, or on a site beside an interstitial Ir atom, at the interface: its highest hop along [1-21] moves 7 atoms at once, by 9.6 Å in all, in a cell only 9.8 Å wide, so its barrier may depend on that width."]}, "run_times": ["search for forms and paths on the learned potential PET-MAD, 26 runs (107 to 147 atoms): 2 to 2,189 s each on 8 vCPUs (AMD EPYC, Intel Xeon).", "search for forms and paths on the learned potential PET-MAD, 2 runs (145 to 147 atoms): 6,085 to 6,400 s each on 16 vCPUs (Intel Xeon).", "force constants on the learned potential PET-MAD, from which DFT's optimiser starts, 19 runs (145 to 147 atoms): 43 to 313 s each on 8 vCPUs (AMD EPYC, Intel Xeon).", "r²SCAN relaxations of forms, paths and saddles in our DFT code, 28 runs (145 to 147 atoms): 16 to 446 s each on one H100.", "r²SCAN single point, with a search for lower electronic states, in our DFT code, 19 runs (107 to 147 atoms): 45 to 78 s each on one H100.", "PBEsol stresses of the perfect crystal, for its lattice, in our DFT code (1 atoms): 5 s on 16 vCPUs (AMD EPYC).", "PBEsol single point, with a search for lower electronic states, in our DFT code, 9 runs (107 to 147 atoms): 25 to 38 s each on one H100.", "RPBE stresses of the perfect crystal, for its lattice, in our DFT code (1 atoms): 5 s on 16 vCPUs (AMD EPYC).", "RPBE single point, with a search for lower electronic states, in our DFT code, 9 runs (107 to 147 atoms): 26 to 41 s each on one H100.", "r²SCAN single point, with a search for lower electronic states, in our DFT code, 2 runs (108 to 146 atoms): 48 to 49 s each on one H200.", "PBEsol single point, with a search for lower electronic states, in our DFT code, 2 runs (108 to 146 atoms): 22 s each on one H200.", "RPBE single point, with a search for lower electronic states, in our DFT code, 2 runs (108 to 146 atoms): 22 to 29 s each on one H200.", "r²SCAN relaxations of forms, paths and saddles in our DFT code, 4 runs (107 to 108 atoms): 446 to 1,678 s each on 8 vCPUs (AMD EPYC 9755)."]}